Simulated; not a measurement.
{"formula": "PtSBr2", "space_group": "P-1", "property": "effective masses", "method": {"name": "r²SCAN+rVV10 without spin–orbit coupling or phonons, as the bare bands' conductivity masses, averaged over each edge's carriers at 300 K", "program": "The DFT code and BoltzTraP2 26.3.1", "known_error": "In our tests against HSE06 with spin–orbit coupling, r²SCAN's mean masses were 8% off for the electrons of 12 semiconductors and 13% off for the holes of nine, which were mostly too light."}, "notes": ["A carrier's mass is the harmonic mean over directions.", "The distance to the next band is the least at one k-point, among the states within 0.1 eV of the edge.", "Spin–orbit coupling on its heavy atoms can change the masses markedly.", "Coordinates of k are in the reciprocal axes of the conventional cell.", "The remaining notes are on the crystal's structure and ground state.", "In our tests on compounds of Rh, Ir, Pd, Pt or Au with oxygen or a halogen, the gap in r²SCAN+rVV10 was typically 30 to 50% narrower than HSE06's, which may itself be too wide."], "values": {"electron_mass_mₑ": 0.73, "electron_masses_by_direction_mₑ": {"at 30° from [111]": 0.32, "at 18° from [1−1−1]": 1.1, "at 22° from [110]": 8.2}, "electron_density_of_states_mass_mₑ": 1.8, "effective_density_of_conduction_states_at_300_K_per_cm3": 6e+19, "conduction_bottom_at": "zone-boundary point k = (0.5, 0, −0.5)", "distance_to_the_next_conduction_band_eV": 0.16, "hole_mass_mₑ": 1.5, "hole_masses_by_direction_mₑ": {"at 32° from [111]": 0.72, "at 9° from [11−1]": 2.4, "at 21° from [1−10]": 4.8}, "hole_density_of_states_mass_mₑ": 2.8, "effective_density_of_valence_states_at_300_K_per_cm3": 1.2e+20, "valence_top_at": "zone-boundary point k = (0.5, 0, −0.5)", "distance_to_the_next_valence_band_eV": 0.04}, "structure": {"cell": {"a": 4.119, "b": 7.065, "c": 8, "alpha": 102.91, "beta": 99.1, "gamma": 111.44}, "sites": [["Pt", "2i", 0.0144, 0.2646, 0.001], ["S", "2i", 0.1045, 0.4817, 0.8285], ["Br", "2i", 0.0606, 0.9577, 0.7918], ["Br", "2i", 0.3599, 0.6972, 0.4205]], "relaxed_in": "r²SCAN+rVV10", "starting_structure": "a calculated one from the Alexandria database"}, "ground_state": {"method": "r²SCAN+rVV10", "program": "dft", "energy_above_hull_meV_per_atom": 89, "magnetic_order": "none"}, "notes_on_the_results": {"notes": ["The remaining notes are on the crystal's structure and ground state.", "Another structure of this formula, one from our own calculations in space group P-4m2, lies 48 meV per atom below the crystal."]}, "run_times": {"this_property": ["r²SCAN+rVV10 single point with band energies, 5 runs (8 atoms, 60 k-points): from 3 s (bands at 146 k-points) to 15 s (bands at 320 k-points) on 16 vCPUs, summing to 45 s.", "BoltzTraP2, band interpolation and Boltzmann transport (8 atoms, 6 bands, 675 irreducible k-points): 13 s on 4 vCPUs (Intel Xeon).", "Together these used 13 vCPU-minutes."]}}